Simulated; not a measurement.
{"fragment": "AlHF", "formula": "AlHF", "face": "Pt(111)", "about": "Part of a network of reactions for the thermal atomic layer deposition of Pt on itself. The slab was cut from the crystal at rev-vdW-DF2's lattice (a = 3.954 Å), and is 6.8 Å thick, with its lowest 50% of atoms held. In rev-vdW-DF2's tests of this slab with Cl, CO and an adatom, a finer k-mesh than the energies' moved an energy of adsorption by up to 0.02 eV (1.5%), a wider cell (where the site was the same) by 0.03 eV (1.7%), and more held layers by 0.04 eV (2.7%), where the percentages are of those energies' mean size.", "method": "Plane-wave PAW DFT. rev-vdW-DF2 made the structures and vibrations, from starts that learned potentials proposed, and r²SCAN+rVV10, optB88-vdW and RPBE are single points on those structures. optB88-vdW is close kin to rev-vdW-DF2, so their agreement shows little, and RPBE has no dispersion, so it binds large fragments too weakly. A star marks what is adsorbed. Each fragment is alone in its cell on a clean face, where a film that grows is crowded and rough. Energies are electronic, with no zero-point energy unless they say so. The slab is Pt76, with its lowest 38 atoms held, in a cell of 1.29 nm² by 22.5 Å, with a dipole correction. Its k-mesh is 2×2 shifted for structures and 3×3 shifted for energies, which are extrapolated from a Gaussian smearing of 0.2 eV. Each energy had a search for lower electronic states. rev-vdW-DF2's also tested for a magnet, and the other methods have spin only where it found one. Free molecules and solids were relaxed in rev-vdW-DF2 too, in cells and meshes of their own, and each method has one cutoff for them and the slab. Atoms count as bonded within 1.22 times the sum of their covalent radii plus 0.1 Å, and hollows of different stacking aren't told apart. Wavenumbers are with the slab held still, so by the reduced mass the stretch of a bond to one of its atoms is too low, by up to about half where that atom is much the lighter.", "search": "The learned potential PET-MAD relaxed 40 starts, which were made by docking it at random sites. It then tried 16 changes to the lowest. Another learned potential relaxed 96 more starts. DFT relaxed 4 of the proposed structures. Its state came from none of those searches' starts, but from a second search or a saddle's descent.", "known_errors": ["Against 9 binding energies of H, O and small molecules on Ru, Rh and Ir, derived from measurements, the mean absolute error was 0.33 eV (29% of the mean size) in rev-vdW-DF2, 0.49 (43%) in r²SCAN+rVV10, 0.33 (29%) in optB88-vdW and 0.29 (25%) in RPBE. In rev-vdW-DF2, all of them were too strong. RPBE's error is mostly that of NH₃ and two alkanes, which it binds too weakly or not at all. In rev-vdW-DF2, 7 differences between them of over 0.2 eV (0.61 on average) were 25% off, and 100% had the right sign. So rev-vdW-DF2 missed our pass mark (0.2 eV and 25%, with differences under 50% off and 85% right in sign). Trends between faces are barely tested. No measured case had a halogen, a precursor or a large ligand, or was on Mo or a compound.", "In all 26 whole reactions that were checked against tabulated enthalpies (of metal halides, carbonyls and RuO₄), all four methods put the way from the gaseous precursor to the film too far uphill, by a mean 1.6 to 1.9 eV a molecule (47% to 57% of the mean size). Their spread doesn't show this error, and how it's shared among the steps is unknown.", "A random 75 early fragments were searched again, about three times as hard and from another seed. In rev-vdW-DF2 that found a state over 0.1 eV lower (3% of a mean formation energy) in 6 of them, by at most 0.8 eV. The larger ones among them had had about 50 to 65 starts on PET-MAD, where later ones have 112."], "first_starts_that_became_something_else_on_PET-MAD": {"AlF* + H*": 32}, "formation_energy_eV": {"reaction": "Al(solid) + HF(g) → AlHF*", "rev-vdW-DF2": -2.68, "r²SCAN+rVV10": -2.88, "optB88-vdW": -2.92, "RPBE": -2.19, "range": "0.73 eV, 27% of their mean size (0.24 eV without RPBE)", "signs": "agree"}, "in_rev-vdW-DF2": {"bonded": "Al to 3 Pt", "bonds_to_the_slab_Å": {"Al1–Pt(s)": [2.51, 2.51, 3.13]}, "own_bonds_Å": {"Al1–F2": 1.68, "Al1–H3": 1.59}, "bader_charge_e": 0.74, "bader_charges_e": {"Al1": 2.25, "F2": -0.86, "H3": -0.64}, "work_function_eV": {"clean": 5.95, "with_it": 6.21}, "d_band_centre_of_the_bonded_atoms_when_clean_eV": -2.18, "largest_move_of_a_slab_atom_Å": 0.08, "wavenumbers_cm-1": "29 69 109 145 263 386 573 748 1841", "structure_Å": "Al1 0.00 0.00 2.14; F2 1.51 0.18 2.87; H3 -1.23 -0.15 3.14; Pt(s) 0.01 -1.43 0.08; Pt(s) -0.31 1.39 0.07; Pt(s) 2.28 0.26 0.01"}, "doubts": ["Some of these results are doubtful; see the notes after them."], "notes_on_the_results": {"doubts": ["In DFT 3 of its 4 starts didn't stay whole, and the lowest of those became AlF* + H*, so this minimum may be a high and short-lived one, whose energy is no guide to how strongly the face binds it."]}, "run_times": ["a search for a fragment's poses with the learned potential PET-MAD (79 atoms): 207 s on 16 vCPUs (AMD EPYC).", "relaxations with a learned potential, and not DFT (79 atoms): 26 s on one shared H100.", "rev-vdW-DF2 relaxation of a slab, 5 runs (76 to 79 atoms): 53 to 287 s each on 16 vCPUs (AMD EPYC, Intel Xeon).", "rev-vdW-DF2 single point on a slab, with a search for lower electronic states, 3 runs (76 to 79 atoms): 46 to 646 s each on 16 vCPUs (AMD EPYC, Intel Xeon).", "r²SCAN+rVV10 single point on a slab, with a search for lower electronic states, 2 runs (76 to 79 atoms): 208 to 399 s each on 16 vCPUs (AMD EPYC, Intel Xeon).", "optB88-vdW single point on a slab, with a search for lower electronic states, 2 runs (76 to 79 atoms): 71 to 313 s each on 16 vCPUs (AMD EPYC, Intel Xeon).", "RPBE single point on a slab, with a search for lower electronic states, 2 runs (76 to 79 atoms): 73 to 78 s each on 16 vCPUs (AMD EPYC).", "rev-vdW-DF2 force constants of an adsorbate by finite differences in the DFT code (79 atoms): 504 s on 16 vCPUs (Intel Xeon)."]}